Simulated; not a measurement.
{"formula": "YbNiCu4", "space_group": "F-43m", "property": "Bader charges", "method": {"name": "r²SCAN, with Bader's analysis of the density", "program": "our DFT code", "known_error": "In our tests on over 100 crystals, our DFT code's and VASP's mean charges of an element differed by 0.01 e in the median, and by about 0.3 e at most, in perchlorates, where our DFT code's match a calculation with all the electrons."}, "notes": ["A Bader charge is not an oxidation state: in a salt it's usually smaller, and in an alloy it also counts how the atoms share the space.", "Our own script averages the atoms' charges, and gives any maximum of the density on a bond between two like atoms of a non-metal or metalloid to those atoms.", "Electrons between the atoms, as in an electride, count as an atom's unless the density has a maximum there.", "The values leave out spin–orbit coupling.", "The remaining notes are on the crystal's structure and ground state.", "A real form can lie above another if it is made at high pressure or temperature. DFT can also misrank two forms, as r²SCAN puts rutile above anatase, and hcp Co above bcc.", "r²SCAN binds trivalent Yb too weakly, by about 0.6 eV for each Yb atom beyond its usual error, and divalent YbCl₂ by 0.4, in our tests against measurement. It also puts Yb's filled 4f levels too high, which narrows the gap of a compound of divalent Yb or closes it."], "caution": "The crystal's structure or ground state is in some doubt; see the notes after the results.", "values": {"mean_charges_e": {"Yb": 1.38, "Ni": -0.31, "Cu": -0.27}, "mean_basin_volumes_Å3": {"Yb": 14.0, "Ni": 15.4, "Cu": 13.2}}, "structure": {"cell": {"a": 6.901}, "sites": [["Yb", "4a", 0, 0, 0], ["Ni", "4c", 0.25, 0.25, 0.25], ["Cu", "16e", 0.6239, 0.6239, 0.6239]], "relaxed_in": "r²SCAN", "starting_structure": "a calculated one from the Materials Project"}, "ground_state": {"method": "r²SCAN", "program": "our DFT code", "energy_above_hull_meV_per_atom": 108, "magnetic_order": "none"}, "notes_on_the_results": {"notes": ["The remaining notes are on the crystal's structure and ground state.", "Another structure of this formula, one built by analogy with a form of HoNiCu₄, in space group P-6m2, lies 108 meV per atom below the crystal.", "Spin–orbit coupling takes the ground state's density of states at the Fermi level from 0.58 to 1.12 per eV per atom. So large a change may come from a sharp peak, and is then unreliable."]}, "run_times": {"this_property": ["Our DFT code, r²SCAN single point with Bader charges (6 atoms, 10×10×10 k-mesh): 19 s on 4 vCPUs (AMD EPYC)."]}}